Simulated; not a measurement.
{"formula": "RaSr3Sn4O12", "space_group": "Amm2", "property": "electric field gradients and quadrupole couplings", "method": {"name": "r²SCAN", "program": "dft", "known_error": "In our tests on 74 crystals, 83 quadrupole couplings of various elements lay typically 10% from the measured ones, and within 25% four times in five, though small ones can be far off."}, "notes": ["The gradients are for atoms at rest. Vzz is the tensor's principal value of largest size. A coupling is the size of eQVzz/h, for the isotope's tabulated quadrupole moment Q (Stone, IAEA, INDC(NDS)-0833, 2021). A site's number counts its element's sites in the structure's order.", "Spin–orbit coupling is left out, which can move the gradients at and beside Sn. In our tests it moved some heavy elements' by next to nothing, and Bi's in Bi₂Se₃ by over half.", "We haven't compared a gradient at Ra with measurement, so the known error doesn't cover it.", "The remaining notes are on the crystal's structure and ground state.", "Nearly all the compounds of Ra from which the hull is built are copies of like elements' compounds, so a missing competing phase is likelier than usual.", "The gap of an oxide of Zn, Cd, In or tetravalent Sn in r²SCAN is often half the real one."], "values": {"sites": {"Ra": {"Vzz_1e21_V_per_m2": 5.02, "asymmetry": 0.65}, "Sr1": {"Vzz_1e21_V_per_m2": -6.58, "asymmetry": 0.51, "isotope": "87Sr", "quadrupole_coupling_size_MHz": 48.5, "highest_NQR_line_MHz": 7.92}, "Sr2": {"Vzz_1e21_V_per_m2": 1.07, "asymmetry": 0.55, "isotope": "87Sr", "quadrupole_coupling_size_MHz": 7.87, "highest_NQR_line_MHz": 1.28}, "Sr3": {"Vzz_1e21_V_per_m2": -5.17, "asymmetry": 0.32, "isotope": "87Sr", "quadrupole_coupling_size_MHz": 38.1, "highest_NQR_line_MHz": 6.3}, "Sn": {"Vzz_1e21_V_per_m2": 0.84, "asymmetry": 0.71}, "O1": {"Vzz_1e21_V_per_m2": 9.79, "asymmetry": 0.18, "Vzz_axis": "along b (towards a neighbouring Sn)", "isotope": "17O", "quadrupole_coupling_size_MHz": 6.06, "highest_NQR_line_MHz": 1.81}, "O2": {"Vzz_1e21_V_per_m2": 9.76, "asymmetry": 0.08, "Vzz_axis": "along b (towards a neighbouring Sn)", "isotope": "17O", "quadrupole_coupling_size_MHz": 6.04, "highest_NQR_line_MHz": 1.81}, "O3": {"Vzz_1e21_V_per_m2": 10.3, "asymmetry": 0.2, "Vzz_axis": "along a (towards a neighbouring Sn)", "isotope": "17O", "quadrupole_coupling_size_MHz": 6.38, "highest_NQR_line_MHz": 1.9}, "O4": {"Vzz_1e21_V_per_m2": 9.47, "asymmetry": 0.15, "Vzz_axis": "along a (towards a neighbouring Sn)", "isotope": "17O", "quadrupole_coupling_size_MHz": 5.86, "highest_NQR_line_MHz": 1.75}, "O5": {"Vzz_1e21_V_per_m2": 9.97, "asymmetry": 0.11, "Vzz_axis": "along c (towards a neighbouring Sn)", "isotope": "17O", "quadrupole_coupling_size_MHz": 6.17, "highest_NQR_line_MHz": 1.85}}}, "structure": {"cell": {"a": 8.135, "b": 8.132, "c": 8.238}, "sites": [["Ra", "2a", 0, 0, 0], ["Sr", "2a", 0, 0, 0.4985], ["Sr", "2b", 0.5, 0, 0.0076], ["Sr", "2b", 0.5, 0, 0.5109], ["Sn", "8f", 0.2536, 0.2493, 0.7537], ["O", "4c", 0.2143, 0, 0.7266], ["O", "4c", 0.2919, 0, 0.267], ["O", "4d", 0, 0.2161, 0.2661], ["O", "4e", 0.5, 0.2037, 0.7543], ["O", "8f", 0.2613, 0.236, 0.0037]], "relaxed_in": "r²SCAN", "starting_structure": "a guess, made by putting other elements into another crystal's structure, with its cell estimated from like compounds, by learned potentials and a fit to DFT's volumes"}, "ground_state": {"method": "r²SCAN", "program": "dft", "energy_above_hull_meV_per_atom": 17, "magnetic_order": "none"}, "notes_on_the_results": {"notes": ["By Löwdin's projections, O1's p orbital along the axis of Vzz holds 1.53 electrons, and the two across it 1.77 each on average; O3's p orbital along the axis of Vzz holds 1.52 electrons, and the two across it 1.78 each on average; O5's p orbital along the axis of Vzz holds 1.53 electrons, and the two across it 1.78 each on average. These counts move charge from anions to cations, so they compare only between sites with like neighbours, and to about 0.03 electron. In our tests such counts followed large changes of a gradient, but not always those of about 10%.", "The remaining notes are on the crystal's structure and ground state.", "The crystal's relaxation began in space group Pm with 20 atoms in the primitive cell, and ended within 0.03 Å of the higher symmetry of space group Amm2."]}, "run_times": {"this_property": ["r²SCAN single point with electric field gradients (20 atoms, 150 k-points): 26 s on 16 vCPUs (Intel Xeon).", "r²SCAN single point (20 atoms, 150 k-points): 15 s on 16 vCPUs (AMD EPYC).", "Together these used 11 vCPU-minutes."]}}